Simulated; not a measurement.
{"formula": "SrFeO2Br", "space_group": "C2/m", "property": "effective masses", "method": {"name": "r²SCAN+U without spin–orbit coupling or phonons, as the bare bands' conductivity masses, averaged over each edge's carriers at 300 K", "program": "The DFT code and BoltzTraP2 26.3.1"}, "notes": ["A carrier's mass is the harmonic mean over directions.", "The distance to the next band is the least at one k-point, among the states within 0.1 eV of the edge.", "The masses are averaged over magnetic domains.", "The moments are held in their order, which a real crystal may have lost at 300 K. Another order, even of nearly the same energy, can halve or double a heavy mass.", "Values are capped at 50 mₑ. A heavier mass is only rough, and the interpolation's noise can make it far too light.", "These masses can depend strongly on the U, and with the same U two codes differed by a quarter in one of our tests. Real carriers in such a crystal may hop as small polarons, which are left out.", "The remaining notes are on the crystal's structure and ground state.", "In our tests on oxides, the gap in r²SCAN with a U missed measured ones by 0.5 eV on average, and was about as often too wide as too narrow.", "r²SCAN+U can choose the wrong magnetic order, or give one to a crystal that really has none."], "caution": "Some of these results are doubtful; see the notes after them.", "structure": {"cell": {"a": 10.238, "b": 3.959, "c": 9.675, "beta": 102.49}, "sites": [["Sr", "4i", 0.1024, 0, 0.2764], ["Fe", "4i", 0.3622, 0, 0.9996], ["O", "4i", 0.183, 0, 0.0432], ["O", "4i", 0.4783, 0, 0.8573], ["Br", "4i", 0.1629, 0, 0.6241]], "relaxed_in": "r²SCAN+U (U = 2.5 eV on Fe)", "starting_structure": "a calculated one, made by putting other elements into a structure from the Materials Project or the Crystallography Open Database and relaxing it with the learned potential PET-OMat"}, "values": {"electron_mass_mₑ": 37, "electron_masses_by_direction_mₑ": {"along a": 24, "along b": 27, "normal to the ab plane": "over 50"}, "electron_density_of_states_mass_mₑ": 15, "effective_density_of_conduction_states_at_300_K_per_cm3": 1.5e+21, "distance_to_the_next_conduction_band_of_its_spin_eV": 0.01, "hole_mass_mₑ": 32, "hole_masses_by_direction_mₑ": {"along b": 18, "at 3° from a": 27, "at 3° from the normal to the ab plane": "over 50"}, "hole_density_of_states_mass_mₑ": 14, "effective_density_of_valence_states_at_300_K_per_cm3": 1.4e+21, "distance_to_the_next_valence_band_of_its_spin_eV": 0.32}, "ground_state": {"method": "r²SCAN+U", "program": "dft", "energy_above_hull_meV_per_atom": 19, "magnetic_order": "antiferromagnetic"}, "notes_on_the_results": {"notes": ["Electrons: 24.2 mₑ along a, 26.9 along b and 670 normal to the ab plane, with a harmonic mean of 37.4. Their density-of-states mass, with all bands and valleys, is 15.3 mₑ. At the edge's own wavevector, the next band of its spin lies 0.16 eV higher. Among the states within 0.1 eV of the edge, that vertical distance falls to about 0.01 eV.", "Holes: 18.2 mₑ along b, 27.4 at 3° from a and 430 at 3° from the normal to the ab plane, with a harmonic mean of 32.0. Their density-of-states mass, with all bands and valleys, is 14.4 mₑ. At the edge's own wavevector, the next band of its spin lies 0.49 eV lower. Among the states within 0.1 eV of the edge, that vertical distance falls to about 0.32 eV.", "The magnetic cell is twice as large as the crystal's primitive cell. That folds the bands, so the next band can be the same one, brought from another wavevector.", "The remaining notes are on the crystal's structure and ground state.", "In its magnetic order, a distortion shifts atoms by up to 0.01 Å, which is averaged out in the structure that is given."], "on_the_method": {"known_error": "We have no test on magnets or on bands as narrow as its electrons' and holes', whose masses depend strongly on the functional and the U, and whose real carriers often hop as small polarons."}}, "run_times": {"this_property": ["r²SCAN+U single point with band energies, 5 runs (20 atoms, 112 k-points, spin-polarised): from 12 s (bands at 55 k-points) to 3.1 min (bands at 320 k-points) on 16 vCPUs, summing to 6.9 min.", "BoltzTraP2, band interpolation and Boltzmann transport (20 atoms, 16 bands, 109 irreducible k-points): 6 s on 4 vCPUs (AMD EPYC).", "Together these used 1.9 vCPU-hours."]}}